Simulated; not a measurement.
{"formula": "Cu2InAlTe4", "space_group": "I-42m", "property": "band gap", "method": {"name": "HSE06, without phonons or spin–orbit coupling, but for the values that name the coupling", "program": "dft", "known_error": "In our tests on 80 compounds of Cu or Ag, HSE06 missed the measured gap by 0.35 eV on average, and was usually too narrow."}, "notes": ["The change that spin–orbit coupling makes to the gap is from HSE06 made self-consistent with it.", "Coordinates of k are in the reciprocal axes of the conventional cell."], "structure": {"cell": {"a": 6.1, "c": 12.196}, "sites": [["Cu", "4d", 0, 0.5, 0.25], ["In", "2a", 0, 0, 0], ["Al", "2b", 0, 0, 0.5], ["Te", "8i", 0.2372, 0.2372, 0.3638]], "relaxed_in": "r²SCAN+rVV10", "starting_structure": "a calculated one from the Alexandria database"}, "values": {"band_gap_eV": 1.19, "gap_type": "indirect, but nearly direct", "valence_top_at": "Γ", "conduction_bottom_at": "zone-boundary point k = (0.5, 0.5, 0)", "least_direct_gap_eV": 1.21, "least_direct_gap_at": "Γ", "band_gap_with_spin_orbit_eV": 0.97, "gap_type_with_spin_orbit": "direct, or nearly so", "least_direct_gap_with_spin_orbit_eV": 0.97}, "ground_state": {"method": "r²SCAN+rVV10", "program": "dft", "energy_above_hull_meV_per_atom": 3, "band_gap_eV": 0.65, "band_gap_with_spin_orbit_eV": 0.49, "magnetic_order": "none"}, "run_times": {"this_property": ["HSE06 single point with band energies, 2 runs (8 atoms): 20 s (16 k-points, bands at 1 k-point) and 62 s (75 k-points, bands at 2 k-points) on 16 vCPUs (AMD EPYC).", "HSE06+SOC single point with band energies (8 atoms, 16 k-points, bands at 1 k-point): 1.7 min on 16 vCPUs (AMD EPYC).", "Together these used 49 vCPU-minutes."]}}